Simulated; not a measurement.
{"formula": "CuPS3", "space_group": "C2/m", "property": "band gap", "method": {"name": "HSE06, without phonons or spin–orbit coupling", "program": "The DFT code, with its own PAW data", "known_error": "In our tests on 44 magnetic insulators of 3d metals, HSE06 missed the measured gap, mostly an edge of absorption, by 0.7 eV on average, and was usually too wide."}, "notes": ["The remaining notes are on the crystal's structure and ground state.", "r²SCAN+rVV10 can give a metal moments that are too large, or that the real one lacks, and can choose the wrong order."], "caution": "The crystal's structure or ground state is in some doubt; see the notes after the results.", "values": {"band_gap_eV": 0.42, "gap_type": null, "least_direct_gap_eV": null, "sizes_of_the_largest_moments_within_atomic_spheres_μB": {"Cu": 0.5, "S": 0.19}}, "measured": ["Measured on CuPS3 (P42/mnm): band gap 2.2 eV (298 K, UV-vis diffuse reflectance)."], "structure": {"cell": {"a": 5.846, "b": 10.134, "c": 6.664, "beta": 106.95}, "sites": [["Cu", "4g", 0, 0.167, 0], ["P", "4i", 0.4421, 0, 0.8283], ["S", "4i", 0.2443, 0, 0.244], ["S", "8j", 0.2503, 0.3314, 0.2443]], "relaxed_in": "r²SCAN+rVV10", "starting_structure": "a calculated one from the Open Quantum Materials Database"}, "ground_state": {"method": "r²SCAN+rVV10", "program": "dft", "energy_above_hull_meV_per_atom": 58, "band_gap_eV": 0.0, "magnetic_order": "ferromagnetic", "kind_of_order_is_decided_in_this_method": false}, "notes_on_the_results": {"notes": ["By itself the majority spin has a gap of 3.22 eV, and the minority spin one of 0.42.", "The band edges were sought over the whole zone, but the least direct gap wasn't.", "HSE06's state is the lowest that the DFT code found in a search among other orbitals, spin states and valences, in the ground state's cell and magnetic order.", "It lies 2.6 meV per atom below the state that HSE06 reaches without a search, which over the whole zone has no gap, or one under 0.05 eV.", "Its electrons have less symmetry than the structure, which wasn't relaxed in that state.", "A distortion would probably widen the gap.", "The search can miss a lower state, and doesn't try orders of the charges or orbitals that need a larger cell.", "The gap is from a k-mesh of 100 points, and changes by under 1% on one of 294.", "The remaining notes are on the crystal's structure and ground state.", "The crystal lies 58 meV per atom above another structure of this formula, one from the Materials Project in space group P4_2/mnm.", "The magnetic order is undecided, since the lowest states are too close to rank with confidence."]}, "run_times": {"this_property": ["HSE06 single point (10 atoms, 100 k-points, spin-polarised): 52 s on 16 vCPUs (Intel Xeon).", "HSE06 search for a lower state of the electrons (10 atoms, 100 k-points, spin-polarised): 7.3 min on 16 vCPUs (Intel Xeon).", "HSE06 single point with a search for the band edges (10 atoms, 100 k-points, spin-polarised): 30 s on 16 vCPUs (Intel Xeon).", "HSE06 single point with a search for the band edges, on a denser k-mesh (10 atoms, 294 k-points, spin-polarised): 4.3 min on 16 vCPUs (Intel Xeon).", "HSE06 single point, repeated for the band edges of the state without a search (10 atoms, 100 k-points, spin-polarised): 8.3 min on 16 vCPUs (Intel Xeon).", "HSE06 single point for the band edges of the state without a search (10 atoms, 100 k-points, spin-polarised): 2.3 min on 16 vCPUs (Intel Xeon).", "Together these used 6.3 vCPU-hours."]}}